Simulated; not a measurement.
{"subject": "A step of wet etching: the Si–Cl bond of SiCl₂(OH)–Cl, attacked in water by OH⁻, with 3 further water molecules", "context": "The molecule can be a dissolved product of etching. The etchant is met in TMAH, KOH and ammonia baths. Clusters and etchants are crossed systematically, so this needn't be a workable etch, and one step's rate isn't a film's etch rate.", "cluster_smiles": "O[Si:1](Cl)(Cl)[Cl:2]", "etchant_smiles": "[OH-:3]", "numbered_atoms": "1 is the centre, 2 leaves it, and 3 or an atom like it attacks. Protons on N, O, S and halogens are free to move, so the names are of the starting forms.", "total_charge": -1, "method": {"search": "A learned potential (OrbMol-v2), with a correction for the solvent that we fitted to DFT, searched at random for the complexes, intermediates and saddles, with protons passing directly or by way of the other molecules. It kept only paths on which the named etchant breaks the named bond, though a water may bind the centre too, and which leave the cluster's other bonds whole. So an attack by another of the molecules, on another bond or on a capping group may be faster. Most of that search ran on a quicker network that we taught to copy the potential, which then refined the lowest. All structures are closed shells, so no path by way of radicals, or of the solid's own electrons and holes, was searched.", "structures_and_vibrations": "B3LYP-D4 in PySCF, in a C-PCM continuum of water with SMD's radii (but at least 2 Å for metals), then converged the lowest candidates, followed each saddle downhill to both its ends by relaxations in short steps, and gave the vibrations, by differences of its forces. Its basis is def2-SVP on H to F, and def2-TZVP on heavier atoms without the main groups' f functions, with diffuse functions on N, chalcogens and halogens. Every structure, vibration and energy here is from DFT or beyond. ", "energies": "Final energies are single points by PySCF, in the def2-TZVPD basis with density fitting, in SMD's continuum of water at 25 °C, with SMD18's radii for Br and I and at least 2 Å for each metal. Elements past Kr have def2's scalar-relativistic core potentials, and there is no other relativity, no spin–orbit coupling and no counterpoise correction. The second continuum is C-PCM, with 1.2 times the van der Waals radii (1.32 Å for H, and at least 2.4 Å for metals) and no surface tensions. The values in a vacuum are on the same structures. There most ions with two or more negative charges don't bind their last electrons, which only the basis holds in. CCSD(T) is a composite estimate of its basis limit in a vacuum, with ωB97M-V's solvation energy added: Hartree–Fock in quadruple zeta, MP2's correlation extrapolated from triple and quadruple zeta (both by PySCF), and Psi4's DLPNO-CCSD(T) less its local MP2 in triple zeta, with its normal cut-offs, but for a tight one on pairs and looser ones on triples. The bases are jun-cc-pV(n+d)Z for H, B to F and Al to Cl, cc-pwCVnZ for the d block, and aug-cc-pwCVnZ less its highest diffuse shell for the heavier p block, with core potentials from Cu on. The d block's outer cores and the heavier p block's d shells are correlated, and other cores are frozen. On 14 small reactions of ours, the local approximation was 0.014 eV (0.6% of their mean size) from canonical CCSD(T) on average, and at most 0.04 eV (3%), and bound every complex a little too weakly.", "charges_and_bond_orders": "Charges, Wiberg's bond orders (both in intrinsic atomic orbitals) and frontier levels are ωB97M-V's in SMD. Atoms are numbered by their lines in that point's own structure, and angles are in degrees.", "free_energies": "A free energy adds to each method's energy the zero-point and thermal terms of a rigid rotor and harmonic oscillator, with Grimme's free-rotor entropy for soft modes, at 1 mol/L. Each state is the lowest arrangement that was found for it, with no symmetry number or entropy of conformers, so values are for one bond. Changes of conformer and of hydrogen bonds, the moves of protons away from an intermediate's centre or within the reactants' and products' complexes, and a metal's uptake of water are all taken to be fast.", "barriers_and_rates": "The barrier is the largest rise in free energy along the path, from the separate reactants, their complex, or any intermediate that is reached before that rise's top. B3LYP-D4, with estimated thermal terms, judges which minima off the path are so reached. But where such a minimum seemed deep enough to raise the barrier, and its way in lay within about 30 kJ/mol of that top, ωB97M-V at 25 °C settles it for all methods. Every method's barrier is along the path that is lowest by ωB97M-V, which needn't be its own lowest. Rates are Eyring's, with no tunnelling or recrossing. The continuum is that of pure water at 25 °C at every temperature, which is a rough stand-in for a hot or concentrated bath, and its own entropy is counted in the energy. Bringing molecules together costs a gas's entropy here, so a barrier from the separate reactants probably grows too fast with temperature, by roughly 15 kJ/mol in 100 K, and these rates give no reliable activation energy."}, "known_errors": "These calculations missed their check against measurements, in every method. On 31 measured rates of molecules in water, ωB97M-V's barriers are 13 kJ/mol (17%) off on average, which is over a hundredfold in rate. It orders 49 of 53 clearly different pairs of molecules' rates rightly, but its differences are about as far off as the measured ones are large. Against 19 etch rates of Si, Ge and their compounds, each taken as one site's barrier, it's 27 kJ/mol (30%) off, and orders only 16 of 21 clear pairs rightly, so it doesn't predict selectivities. Its 22 activation energies are 30 kJ/mol (51%) too low on average. No molecule tested an oxidation, fluoride's attack on Si, or any bond of Si or Ge but Si–O, and nothing tested HfO₂, ZrO₂, a low-k film or any III–V compound but AlN. Water's own path also runs in such a bath, so a barrier above water's doesn't mean that this etchant slows the step. In our own tests, three new searches in place of the one, with an earlier and less thorough way of following them up, moved 102 barriers by 4 kJ/mol (6%) on average, 13 of them by over 10, and by at most 26. Converging and vibrating the structures again in a triple-zeta basis on every atom moved 21 smaller cases' barriers by 1.2 kJ/mol (1.4%) on average, and by at most 4. The forces leave out the grid's response. Adding it, on a finer grid, moved 34 structures' free energies by 0.3 kJ/mol on average (0.4% of a typical barrier), and by at most 3.", "separate_reactants": {"about": "The zero of every level is the cluster alone at 1 mol/L, and the etchant together with its waters at 1 mol/L, each in the continuum.", "cluster": {"centre": "Si2", "centre's_charge": 1.42, "centre's_neighbours": [{"atoms": "Si2–Cl5", "group": "Cl, which leaves", "length_ang": 2.039, "bond_order": 0.89, "charge": -0.32, "hydrogen_bonds_accepted": 0}, {"atoms": "Si2–O1", "group": "OH", "length_ang": 1.613, "bond_order": 0.78, "charge": -0.89, "hydrogen_bonds_accepted": 0, "angle_from_the_leaving_atom": 106}, {"atoms": "Si2–Cl3", "group": "Cl", "length_ang": 2.047, "bond_order": 0.88, "charge": -0.33, "hydrogen_bonds_accepted": 0, "angle_from_the_leaving_atom": 109}, {"atoms": "Si2–Cl4", "group": "Cl", "length_ang": 2.047, "bond_order": 0.88, "charge": -0.33, "hydrogen_bonds_accepted": 0, "angle_from_the_leaving_atom": 109}], "highest_filled_eV": -11.583, "lowest_empty_eV": 0.456}, "etchant_with_its_waters": {"molecules": "OH⁻ + 3 H₂O", "highest_filled_eV": -9.85}}, "mechanism": "associative: the centre takes a new group, and the bond breaks afterwards", "lowest_path_found": [{"point": "the reactants' complex", "molecules": "SiOCl₃⁻ + 4 H₂O", "free_energy_at_25_C_kJ_per_mol": {"ωB97M-V": -54.0, "PBE0-D3(BJ)": -51.6, "r²SCAN-D4": -54.9, "LC-ωPBE-D3(BJ)": -46.4, "CCSD(T)": -57.1, "ωB97M-V in C-PCM": -58.6}, "energy_without_thermal_terms_by_ωB97M-V_kJ_per_mol": -123.3, "centre": "Si2", "centre's_charge": 1.38, "centre's_neighbours": [{"atoms": "Si2–Cl5", "group": "Cl, which leaves", "length_ang": 2.081, "bond_order": 0.81, "charge": -0.38, "hydrogen_bonds_accepted": 0}, {"atoms": "Si2–O1", "group": "O", "length_ang": 1.559, "bond_order": 1.02, "charge": -1.04, "hydrogen_bonds_accepted": 3, "angle_from_the_leaving_atom": 113}, {"atoms": "Si2–Cl3", "group": "Cl", "length_ang": 2.08, "bond_order": 0.81, "charge": -0.37, "hydrogen_bonds_accepted": 0, "angle_from_the_leaving_atom": 105}, {"atoms": "Si2–Cl4", "group": "Cl", "length_ang": 2.08, "bond_order": 0.81, "charge": -0.37, "hydrogen_bonds_accepted": 0, "angle_from_the_leaving_atom": 105}], "imaginary_modes_counted_as_real_per_cm": ["8i"]}, {"point": "saddle 1", "what": "Between the two ends of its descents, Si2–O6 forms.", "unstable_mode_per_cm": "132i", "that_mode_mostly_changes": ["Si2–O6"], "free_energy_at_25_C_kJ_per_mol": {"ωB97M-V": 6.3, "PBE0-D3(BJ)": 13.4, "r²SCAN-D4": 7.0, "LC-ωPBE-D3(BJ)": 19.5, "CCSD(T)": 11.2, "ωB97M-V in C-PCM": -4.2}, "energy_without_thermal_terms_by_ωB97M-V_kJ_per_mol": -73.2, "centre": "Si2", "centre's_charge": 1.38, "centre's_neighbours": [{"atoms": "Si2–Cl5", "group": "Cl, which leaves", "length_ang": 2.12, "bond_order": 0.76, "charge": -0.41, "hydrogen_bonds_accepted": 0}, {"atoms": "Si2–O1", "group": "O", "length_ang": 1.567, "bond_order": 1.04, "charge": -1.1, "hydrogen_bonds_accepted": 1, "angle_from_the_leaving_atom": 122}, {"atoms": "Si2–Cl3", "group": "Cl", "length_ang": 2.119, "bond_order": 0.76, "charge": -0.41, "hydrogen_bonds_accepted": 0, "angle_from_the_leaving_atom": 113}, {"atoms": "Si2–Cl4", "group": "Cl", "length_ang": 2.227, "bond_order": 0.64, "charge": -0.51, "hydrogen_bonds_accepted": 0, "angle_from_the_leaving_atom": 93}, {"atoms": "Si2–O6", "group": "OH₂", "length_ang": 2.189, "bond_order": 0.25, "charge": -0.74, "hydrogen_bonds_accepted": 0, "angle_from_the_leaving_atom": 81}]}, {"point": "intermediate 1", "what": "an adduct", "molecules": "SiH₂O₂Cl₃⁻ + 3 H₂O", "free_energy_at_25_C_kJ_per_mol": {"ωB97M-V": 5.2, "PBE0-D3(BJ)": 10.9, "r²SCAN-D4": 4.1, "LC-ωPBE-D3(BJ)": 17.5, "CCSD(T)": 10.6, "ωB97M-V in C-PCM": -5.5}, "energy_without_thermal_terms_by_ωB97M-V_kJ_per_mol": -75.0, "centre": "Si2", "centre's_charge": 1.39, "centre's_neighbours": [{"atoms": "Si2–Cl5", "group": "Cl, which leaves", "length_ang": 2.134, "bond_order": 0.74, "charge": -0.42, "hydrogen_bonds_accepted": 0}, {"atoms": "Si2–O1", "group": "O", "length_ang": 1.573, "bond_order": 1.03, "charge": -1.11, "hydrogen_bonds_accepted": 1, "angle_from_the_leaving_atom": 122}, {"atoms": "Si2–Cl3", "group": "Cl", "length_ang": 2.134, "bond_order": 0.74, "charge": -0.42, "hydrogen_bonds_accepted": 0, "angle_from_the_leaving_atom": 115}, {"atoms": "Si2–Cl4", "group": "Cl", "length_ang": 2.285, "bond_order": 0.59, "charge": -0.55, "hydrogen_bonds_accepted": 0, "angle_from_the_leaving_atom": 91}, {"atoms": "Si2–O6", "group": "OH₂", "length_ang": 1.999, "bond_order": 0.34, "charge": -0.72, "hydrogen_bonds_accepted": 0, "angle_from_the_leaving_atom": 84}]}, {"point": "saddle 2", "what": "Between the two ends of its descents, Si2–Cl5 breaks, H11 moves from O6 to O1, H12 moves from O7 to O6 and H15 moves from O8 to O7.", "unstable_mode_per_cm": "140i", "that_mode_mostly_changes": ["Si2–Cl5"], "free_energy_at_25_C_kJ_per_mol": {"ωB97M-V": 14.7, "PBE0-D3(BJ)": 20.8, "r²SCAN-D4": 14.6, "LC-ωPBE-D3(BJ)": 28.2, "CCSD(T)": 21.6, "ωB97M-V in C-PCM": -1.8}, "energy_without_thermal_terms_by_ωB97M-V_kJ_per_mol": -58.5, "centre": "Si2", "centre's_charge": 1.46, "centre's_neighbours": [{"atoms": "Si2–Cl5", "group": "Cl, which leaves", "length_ang": 2.691, "bond_order": 0.32, "charge": -0.77, "hydrogen_bonds_accepted": 0}, {"atoms": "Si2–O1", "group": "O", "length_ang": 1.561, "bond_order": 1.07, "charge": -1.11, "hydrogen_bonds_accepted": 1, "angle_from_the_leaving_atom": 89}, {"atoms": "Si2–Cl3", "group": "Cl", "length_ang": 2.11, "bond_order": 0.78, "charge": -0.4, "hydrogen_bonds_accepted": 0, "angle_from_the_leaving_atom": 85}, {"atoms": "Si2–Cl4", "group": "Cl", "length_ang": 2.103, "bond_order": 0.79, "charge": -0.39, "hydrogen_bonds_accepted": 0, "angle_from_the_leaving_atom": 84}, {"atoms": "Si2–O8", "group": "OH₂", "length_ang": 1.823, "bond_order": 0.45, "charge": -0.73, "hydrogen_bonds_accepted": 0, "angle_from_the_leaving_atom": 173}], "other_changing_bonds": [{"atoms": "O7–H15", "length_ang": 1.536, "bond_order": 0.19}, {"atoms": "O8–H15", "length_ang": 1.029, "bond_order": 0.64}], "other_imaginary_modes_counted_as_real_per_cm": ["31i"]}, {"point": "the products' complex", "molecules": "SiH₂O₂Cl₂ + Cl⁻ + 3 H₂O", "free_energy_at_25_C_kJ_per_mol": {"ωB97M-V": -133.8, "PBE0-D3(BJ)": -132.2, "r²SCAN-D4": -136.7, "LC-ωPBE-D3(BJ)": -125.0, "CCSD(T)": -133.5, "ωB97M-V in C-PCM": -149.1}, "energy_without_thermal_terms_by_ωB97M-V_kJ_per_mol": -206.9, "centre": "Si2", "centre's_charge": 1.6, "centre's_neighbours": [{"atoms": "Si2–Cl5", "group": "Cl, which leaves", "length_ang": 4.1, "bond_order": 0, "charge": -0.74, "hydrogen_bonds_accepted": 3}, {"atoms": "Si2–O1", "group": "OH", "length_ang": 1.615, "bond_order": 0.79, "charge": -0.92, "hydrogen_bonds_accepted": 0}, {"atoms": "Si2–Cl3", "group": "Cl", "length_ang": 2.061, "bond_order": 0.86, "charge": -0.36, "hydrogen_bonds_accepted": 0}, {"atoms": "Si2–Cl4", "group": "Cl", "length_ang": 2.076, "bond_order": 0.82, "charge": -0.38, "hydrogen_bonds_accepted": 0}, {"atoms": "Si2–O6", "group": "OH", "length_ang": 1.605, "bond_order": 0.82, "charge": -0.94, "hydrogen_bonds_accepted": 0}]}], "barrier": {"at_25_C_kJ_per_mol": {"ωB97M-V": 68.7, "PBE0-D3(BJ)": 72.4, "r²SCAN-D4": 69.5, "LC-ωPBE-D3(BJ)": 74.6, "CCSD(T)": 78.7, "ωB97M-V in C-PCM": 56.8}, "range_over_the_methods_kJ_per_mol": 21.9, "that_range_as_percent_of_ωB97M-V's_barrier": 32, "by_ωB97M-V_it_runs": "from the reactants' complex to saddle 2", "its_parts_by_ωB97M-V_kJ_per_mol": {"energy_in_a_vacuum": 198.8, "the_continuum": -134.0, "zero_point_energy": -0.9, "thermal_enthalpy": -3.3, "minus_T_times_entropy": 8.1}, "the_same_rise_by_the_structures'_B3LYP-D4_kJ_per_mol": 71.1}, "rates": [{"celsius": 25, "barrier_by_ωB97M-V_kJ_per_mol": 68.7, "log10_of_the_rate_per_second_with_1_mol_per_L_of_etchant": {"ωB97M-V": 0.8, "PBE0-D3(BJ)": 0.1, "r²SCAN-D4": 0.6, "LC-ωPBE-D3(BJ)": -0.3, "CCSD(T)": -1.0, "ωB97M-V in C-PCM": 2.8}, "log10_of_the_dilute_rate_constant_from_the_separate_reactants_by_ωB97M-V_L_per_mol_s": "so high that the reactants' meeting would limit it"}, {"celsius": 80, "barrier_by_ωB97M-V_kJ_per_mol": 70.2, "log10_of_the_rate_per_second_with_1_mol_per_L_of_etchant": {"ωB97M-V": 2.5, "PBE0-D3(BJ)": 1.9, "r²SCAN-D4": 2.4, "LC-ωPBE-D3(BJ)": 1.6, "CCSD(T)": 1.0, "ωB97M-V in C-PCM": 4.2}}], "another_path": {"mechanism": "direct: no adduct of the new group was found to lie on the path", "points": ["the reactants' complex", {"point": "saddle 3", "what": "Between the two ends of its descents, Si2–O6 forms, Si2–Cl5 breaks, H10 moves from O6 to O9, H14 moves from O8 to O1 and H16 moves from O9 to O8.", "unstable_mode_per_cm": "158i", "that_mode_mostly_changes": ["Si2–Cl5"], "free_energy_at_25_C_kJ_per_mol": {"ωB97M-V": 14.9, "PBE0-D3(BJ)": 19.0, "r²SCAN-D4": 12.5, "LC-ωPBE-D3(BJ)": 27.1, "CCSD(T)": 21.5, "ωB97M-V in C-PCM": 2.5}, "energy_without_thermal_terms_by_ωB97M-V_kJ_per_mol": -61.0, "centre": "Si2", "centre's_charge": 1.46, "centre's_neighbours": [{"atoms": "Si2–Cl5", "group": "Cl, which leaves", "length_ang": 2.709, "bond_order": 0.31, "charge": -0.73, "hydrogen_bonds_accepted": 1}, {"atoms": "Si2–O1", "group": "O", "length_ang": 1.562, "bond_order": 1.03, "charge": -1.05, "hydrogen_bonds_accepted": 2, "angle_from_the_leaving_atom": 89}, {"atoms": "Si2–Cl3", "group": "Cl", "length_ang": 2.096, "bond_order": 0.8, "charge": -0.38, "hydrogen_bonds_accepted": 0, "angle_from_the_leaving_atom": 85}, {"atoms": "Si2–Cl4", "group": "Cl", "length_ang": 2.092, "bond_order": 0.81, "charge": -0.37, "hydrogen_bonds_accepted": 0, "angle_from_the_leaving_atom": 85}, {"atoms": "Si2–O6", "group": "OH₂", "length_ang": 1.835, "bond_order": 0.44, "charge": -0.71, "hydrogen_bonds_accepted": 0, "angle_from_the_leaving_atom": 174}], "other_changing_bonds": [{"atoms": "O6–H10", "length_ang": 1.066, "bond_order": 0.58}, {"atoms": "O9–H10", "length_ang": 1.428, "bond_order": 0.25}]}, "the products' complex"], "barrier_at_25_C_kJ_per_mol": {"ωB97M-V": 68.8, "PBE0-D3(BJ)": 70.6, "r²SCAN-D4": 67.4, "LC-ωPBE-D3(BJ)": 73.5, "CCSD(T)": 78.6, "ωB97M-V in C-PCM": 61.1}}, "net_reaction": {"about": "That bond's reaction with the neutral reagent, between separate molecules in the continuum with no explicit water, each at 1 mol/L but for water, which is pure. Against eight measured equilibria, ωB97M-V's net reactions are 28 kJ/mol (109%) too favourable for the four in which HF replaces a borate's OH, and 6 (47%) off on average for the rest.", "smiles": "O + O[Si](Cl)(Cl)Cl >> Cl + O[Si](O)(Cl)Cl", "free_energy_at_25_C_kJ_per_mol": {"ωB97M-V": -23.2, "PBE0-D3(BJ)": -18.4, "r²SCAN-D4": -24.6, "LC-ωPBE-D3(BJ)": -21.6, "CCSD(T)": -22.0, "ωB97M-V in C-PCM": -29.3}, "energy_without_thermal_terms_by_ωB97M-V_kJ_per_mol": -10.7}, "other_saddles_or_held_points": {"about": "These are the structures' own B3LYP-D4 energies, with no thermal terms, above the reactants' complex. None is on the paths above.", "list": [{"between": ["the products' complex", "an adduct"], "is_a_saddle": true, "energy_kJ_per_mol": -15.2, "changing_bonds_ang": ["Si–Cl 2.58"]}, {"between": ["the reactants' complex", "a side reaction's product"], "is_a_saddle": true, "energy_kJ_per_mol": 67.8, "changing_bonds_ang": ["Si–Cl 2.46", "Si–O 1.80", "O–H 1.23", "O–H 1.19"]}, {"between": ["an adduct", "an adduct"], "is_a_saddle": true, "energy_kJ_per_mol": 75.0, "changing_bonds_ang": ["O–H 1.11", "O–H 1.31", "O–H 1.34", "O–H 1.13"]}, {"between": ["intermediate 1", "an adduct"], "is_a_saddle": true, "energy_kJ_per_mol": 85.8, "changing_bonds_ang": ["O–H 1.20", "O–H 1.10", "O–H 1.36", "O–H 1.23"]}]}, "starts_in_the_search": 9329, "series": ["Si–Cl, with OH or Cl on the centre, in which what changes is the number of Cl groups on the centre", "SiCl₂(OH)–Cl with each etchant"], "structures_ang": {"the separate cluster": ["O 0.202 0.997 -0.883", "Si 0.105 -0.206 0.188", "Cl -0.834 -1.850 -0.591", "Cl -0.903 0.353 1.880", "Cl 2.024 -0.693 0.677", "H -0.593 1.399 -1.270"], "the reactants' complex": ["O -0.527 -0.013 0.721", "Si -1.510 -0.114 1.927", "Cl -0.631 -0.895 3.643", "Cl -2.304 1.722 2.500", "Cl -3.154 -1.331 1.549", "O 1.806 0.241 -2.077", "O -0.696 -1.292 -1.715", "O 2.051 -0.794 0.547", "O 0.066 2.104 -0.845", "H 2.069 -1.762 0.580", "H 1.238 0.990 -1.789", "H 0.125 -0.904 -2.073", "H -0.739 -0.891 -0.815", "H 2.043 -0.185 -1.224", "H 1.098 -0.552 0.684", "H -0.218 1.371 -0.238", "H -0.719 2.306 -1.375"], "saddle 1": ["O -1.481 -0.832 -0.164", "Si -1.780 0.413 -1.065", "Cl -1.119 0.528 -3.075", "Cl -3.881 -0.038 -1.652", "Cl -2.291 2.297 -0.237", "O 0.241 1.170 -0.699", "O 0.616 -1.483 1.150", "O 2.018 -0.890 -1.112", "O 0.782 1.101 2.002", "H 0.906 0.484 -0.961", "H 0.382 1.273 0.275", "H 0.456 -2.320 1.608", "H -0.242 -1.256 0.636", "H 1.677 -1.260 -0.261", "H 2.936 -0.635 -0.930", "H 0.745 0.117 1.912", "H 0.034 1.330 2.573"], "intermediate 1": ["O -1.408 -0.828 -0.089", "Si -1.637 0.466 -0.954", "Cl -2.274 2.312 -0.093", "Cl -3.782 -0.007 -1.584", "Cl -1.040 0.589 -2.998", "O 0.194 1.186 -0.602", "O 0.732 -1.470 1.152", "O 2.099 -0.654 -1.051", "O 0.805 1.109 2.010", "H 0.902 0.546 -0.903", "H 0.362 1.282 0.379", "H 0.614 -2.324 1.591", "H -0.149 -1.254 0.668", "H 1.749 -1.145 -0.267", "H 1.945 -1.239 -1.808", "H 0.819 0.123 1.938", "H 0.071 1.309 2.611"], "saddle 2": ["O -1.776 -1.077 0.410", "Si -0.293 -1.549 0.291", "Cl 0.661 -1.778 -1.578", "Cl 0.808 -2.431 1.850", "Cl -1.185 -4.052 -0.135", "O -2.825 0.962 -0.832", "O -0.399 2.071 -0.669", "O 0.526 0.048 0.609", "O 3.132 0.159 0.664", "H -3.480 1.362 -0.241", "H -2.463 0.160 -0.334", "H -1.345 1.782 -0.808", "H -0.013 2.137 -1.556", "H 1.536 0.098 0.632", "H 0.175 0.860 0.083", "H 3.467 0.399 1.543", "H 3.475 0.848 0.071"], "the products' complex": ["O -0.015 -0.135 -2.330", "Si 1.417 -0.707 -1.850", "Cl 2.638 -0.670 -3.510", "Cl 1.201 -2.693 -1.284", "Cl -2.455 -0.331 -0.554", "O 2.176 0.109 -0.696", "O -0.712 -1.489 1.809", "O 0.961 0.684 1.504", "O -1.043 2.292 0.497", "H -0.821 -0.218 -1.745", "H 1.705 0.329 0.185", "H -1.325 -1.196 1.094", "H -1.249 -1.473 2.616", "H 0.422 -0.115 1.719", "H 0.286 1.347 1.219", "H -1.603 2.729 1.157", "H -1.584 1.537 0.168"], "saddle 3": ["O 0.085 0.529 -0.660", "Si 1.358 -0.250 -0.199", "Cl 1.430 -2.344 -0.142", "Cl 3.253 0.611 0.009", "Cl 2.059 -0.543 -2.799", "O 1.058 -0.109 1.606", "O -0.196 1.700 -3.039", "O -2.380 -0.004 0.090", "O -1.256 -0.520 2.438", "H 0.078 -0.310 1.974", "H 1.701 -0.498 2.224", "H 0.508 1.185 -3.474", "H -0.145 1.313 -2.122", "H -1.463 0.229 -0.250", "H -2.887 0.821 0.054", "H -1.815 -0.357 1.623", "H -1.387 -1.454 2.668"]}, "run_times": ["search by a learned potential (OrbMol-v2) plus a model of solvation, 2 runs (11 to 17 atoms): 298 to 1,242 s each on 16 vCPUs (AMD EPYC).", "convergence of saddles, with the descents to their ends, by B3LYP-D4 in C-PCM water, in PySCF, 8 runs (17 atoms): 305 to 1,029 s each on 8 vCPUs (AMD EPYC, Intel Xeon).", "relaxation of the lowest candidates by B3LYP-D4 in C-PCM water, in PySCF, 3 runs (17 atoms): 259 to 360 s each on 8 vCPUs (AMD EPYC).", "vibrations by B3LYP-D4 in C-PCM water, in PySCF, 6 runs (17 atoms): 223 to 347 s each on 16 vCPUs (AMD EPYC, Intel Xeon).", "def2-TZVPD single points in PySCF, in four functionals in SMD water, and in ωB97M-V also in C-PCM and a vacuum, 13 runs (2 to 17 atoms): 9 to 400 s each on 4 vCPUs (AMD EPYC, Intel Xeon).", "search by a learned potential (OrbMol-v2) plus a model of solvation, 4 runs (2 to 7 atoms): 9 to 97 s each on 4 vCPUs (AMD EPYC).", "relaxation of the lowest candidates by B3LYP-D4 in C-PCM water, in PySCF, 5 runs (2 to 11 atoms): 16 to 108 s each on 4 vCPUs (AMD EPYC).", "vibrations by B3LYP-D4 in C-PCM water, in PySCF, 5 runs (2 to 11 atoms): 7 to 101 s each on 4 vCPUs (AMD EPYC, Intel Xeon)."]}